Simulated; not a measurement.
{"formula": "La3Fe7B2", "space_group": "R-3m", "property": "plasma frequency and Fermi velocity", "method": {"name": "r²SCAN", "program": "The DFT code and BoltzTraP2 26.3.1", "known_error": "In our tests on 28 metals, its plasma frequencies missed the measured ones by 13% in the median and were mostly too high, most of all in the magnets Fe and FeSn, at 1.7 and 2.6 times the measured."}, "notes": ["BoltzTraP2 interpolated the bands from 1128 irreducible k-points. The sums over the Fermi surface are at 300 K, without spin–orbit coupling. The plasma frequency is Drude's, unscreened. All electrons are taken to have one mean free path λ, which isn't calculated. Correlations that make electrons heavier are left out.", "These are the figures of the magnetic order that is given, and can change much with that order.", "The remaining notes are on the crystal's structure and ground state.", "r²SCAN puts the magnetic metals Cr, Fe and Co too low in energy beside many of their compounds, so one that has been made can seem unstable, most of all where that element is among its competing phases.", "r²SCAN can give a metal moments that are too large, or that the real one lacks, and can choose the wrong order."], "values": {"plasma_frequency_eV": 1.56, "rms_fermi_velocity_1e5_m_per_s": 1.62, "resistivity_times_mean_free_path_1e-16_ohm_m2": 35.6, "lowest_plasma_frequency_eV": 1.49, "highest_plasma_frequency_eV": 1.7, "resistivity_times_mean_free_path_along_best_axis_1e-16_ohm_m2": 34.1, "resistivity_times_mean_free_path_along_worst_axis_1e-16_ohm_m2": 36.5}, "structure": {"cell": {"a": 5.369, "c": 22.21}, "sites": [["La", "3a", 0, 0, 0], ["La", "6c", 0, 0, 0.144], ["Fe", "3b", 0, 0, 0.5], ["Fe", "18h", 0.1602, 0.8398, 0.3996], ["B", "6c", 0, 0, 0.3298]], "relaxed_in": "r²SCAN", "starting_structure": "a calculated one from the Alexandria database"}, "ground_state": {"method": "r²SCAN", "program": "dft", "energy_above_hull_meV_per_atom": 171, "magnetic_order": "antiferromagnetic"}, "repeats": [{"of": "a sum over the Fermi surface", "report": ["It gave no result. It was stopped before it finished."], "run_times": {"this_calculation": ["BoltzTraP2, band interpolation and Boltzmann transport, 2 runs (24 atoms, 24 bands): 4 s (32 irreducible k-points) and 5 s (72 irreducible k-points) on 4 vCPUs (AMD EPYC)."]}}], "notes_on_the_results": {"notes": ["The plasma frequency is 1.49 eV in the ab plane and 1.70 along c, with a root mean square of 1.56. On their own k-mesh, these sums have 0.55 states per eV and atom at the Fermi level.", "The resistivity times λ is 36.5 × 10⁻¹⁶ Ω m² in the ab plane and 34.1 along c, with a harmonic mean of 35.6."]}, "run_times": {"this_property": ["r²SCAN single point with band energies, 17 runs (24 atoms, 392 k-points, spin-polarised): from 34 s (bands at 32 k-points) to 3.3 min (bands at 160 k-points) on 16 vCPUs, summing to 24 min.", "BoltzTraP2, band interpolation and Boltzmann transport, 5 runs (24 atoms, 24 bands): from 5 s (32 irreducible k-points) to 20 s (1,128 irreducible k-points) on 4 vCPUs (AMD EPYC), summing to 42 s.", "Together these used 6.3 vCPU-hours."]}}